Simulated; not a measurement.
{"formula": "Zr3Ru4P4", "space_group": "Immm", "property": "optical response and colour of a metal", "method": {"name": "r²SCAN", "program": "dft", "known_error": "In our tests on 21 metals, its reflectance near 633 nm missed the measured one by 4 percentage points in the median, but by 19 to 28 in copper, TiN and AuAl₂, and in an earlier test by 38 in VN."}, "notes": ["The spectrum is that of independent particles, without local fields or spin–orbit coupling. The free electrons' damping isn't calculated, but taken as 0.1 eV. The transitions between bands are smeared by 0.1 eV, and their lifetimes, which would smooth peaks and dips, are left out.", "A reflectance is a flat surface's at normal incidence, and the colour is that of its mirror reflection in daylight. They and ε are means over polarisations. The film is free-standing and has that mean ε, and the sunlight is AM1.5G. The sphere is far smaller than the wavelength, and a value for a range is a mean over photon energy.", "The lowest plasmon is taken as the first energy at which ε₁ rises through zero with an ε₂ under 2, or under 5 if that zero is sharp. The strongest peak of energy loss can lie far higher. Over 8 eV ε₁ often grazes zero, so the plasmon can be many eV wide, and another zero could have counted. Its energy hasn't been tested against measurement."], "values": {"unscreened_plasma_energy_of_free_electrons_eV": 3.31, "least_unscreened_plasma_energy_over_polarisations_eV": 2.37, "polarisation_of_plasmon_and_onset": "along a", "lowest_plasmon_eV": 21.29, "interband_onset_eV": null, "reflectance_percent": {"450 nm": 49, "550 nm": 48, "633 nm": 51, "650 nm": 52}, "permittivity_at_633_nm": {"ε1": 5.0, "ε2": 21}, "interband_ε2": {"0.5 eV": 52, "0.75 eV": 28, "1 eV": 25, "1.25 eV": 27, "1.5 eV": 25, "2 eV": 21, "3 eV": 18, "5 eV": 12}, "colour_CIELAB": {"L*": 75, "a*": 3, "b*": 0, "C*": 3}, "sunlight_absorbed_by_an_opaque_piece_percent": 47, "daylight_through_a_10_nm_film_percent": 23, "width_of_hyperbolic_range_eV": 0.0, "absorption_of_a_small_sphere_in_water_um2_per_um3": {"400 to 700 nm": 11, "700 to 1350 nm": 4.9}, "mean_interband_ε2_from_800_to_2500_nm": 29}, "structure": {"cell": {"a": 3.811, "b": 6.865, "c": 12.64}, "sites": [["Zr", "2a", 0, 0, 0], ["Zr", "4j", 0.5, 0, 0.3821], ["Ru", "8l", 0, 0.299, 0.3258], ["P", "4h", 0, 0.2083, 0.5], ["P", "4i", 0, 0, 0.2205]], "relaxed_in": "r²SCAN", "starting_structure": "a calculated one from the Alexandria database"}, "ground_state": {"method": "r²SCAN", "program": "dft", "energy_above_hull_meV_per_atom": 42, "magnetic_order": "none"}, "notes_on_the_results": {"notes": ["The free electrons' plasma energy is 3.31 eV (4.0 along a, 2.4 along b and 3.4 along c). The plasmon is given for light polarised along a, where the crystal conducts best. That polarisation's ε₁ first rises through zero at 1.13 eV, but with an ε₂ of 18 that is too damped to count as a plasmon. The lowest zero that is sharp, or has little loss, is the plasmon at 21.29 eV.", "For light polarised along a, the ε₂ of the transitions between bands is already over 1 at 0.3 eV, the lowest energy that is looked at, so no onset is given. A clear window, in which it stays under 1 just above the plasmon, is looked for only where the plasmon lies under 5 eV.", "At 633 nm, by axis, ε is 5.0 + 19i along a, 2.0 + 28i along b and 7.9 + 17i along c. Depending on the polarisation, it reflects 50% along a, 58% along b and 46% along c, a contrast of 12 points.", "The absorption of a small sphere of it in water has no strong, clear peak between 0.5 and 5 eV, but rises to 44 μm² per μm³ by 5 eV. The sphere's plasmon needs ε₁ near −3.5 and a small ε₂.", "From 2.87 eV to 6.47 eV, ε₁ is negative for one polarisation and positive for another, and that is the widest of several such stretches. But to count as hyperbolic it has to be larger in size than ε₂ in both, and no such range is 0.05 eV wide. Within that stretch it comes nearest at 4.45 eV, where ε is 3.4 + 15i along a, 1.9 + 11i along b and −3.4 + 15i along c."]}, "run_times": {"this_property": ["r²SCAN single point with independent-particle optics (11 atoms, 432 k-points, 147 bands, k·p interpolation between the k-points): 2.9 min on 4 vCPUs (AMD EPYC)."]}}